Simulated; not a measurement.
{"formula": "MnSeO3", "space_group": "Pnma", "property": "effective masses", "method": {"name": "r²SCAN+U without spin–orbit coupling or phonons, as the bare bands' conductivity masses, averaged over each edge's carriers at 300 K", "program": "The DFT code and BoltzTraP2 26.3.1"}, "notes": ["A carrier's mass is the harmonic mean over directions.", "The distance to the next band is the least at one k-point, among the states within 0.1 eV of the edge.", "The moments are held in their order, which a real crystal may have lost at 300 K. Another order, even of nearly the same energy, can halve or double a heavy mass.", "These masses can depend strongly on the U, and with the same U two codes differed by a quarter in one of our tests. Real carriers in such a crystal may hop as small polarons, which are left out.", "Coordinates of k are in the reciprocal axes of the conventional cell.", "The remaining notes are on the crystal's structure and ground state.", "A real form can lie above another if it is made at high pressure or temperature. DFT can also misrank two forms, as r²SCAN puts rutile above anatase, and hcp Co above bcc.", "In our tests on oxides of divalent Mn or Ni, the gap in r²SCAN with a U was mostly too narrow, by up to 1.8 eV.", "r²SCAN+U can choose the wrong magnetic order, or give one to a crystal that really has none."], "caution": "Some of these results are doubtful; see the notes after them.", "values": {"electron_mass_mₑ": 1.3, "electron_masses_by_direction_mₑ": {"along b": 0.85, "along a": 1.7, "along c": 2.1}, "electron_density_of_states_mass_mₑ": 1.4, "effective_density_of_conduction_states_at_300_K_per_cm3": 4.4e+19, "conduction_bottom_at": "zone-boundary point k = (0, 0.5, 0.5)", "distance_to_the_next_conduction_band_of_its_spin_eV": 0.07, "hole_mass_mₑ": 4.1, "hole_masses_by_direction_mₑ": {"along b": 3.6, "along a": 3.7, "along c": 5.7}, "hole_density_of_states_mass_mₑ": 8.1, "effective_density_of_valence_states_at_300_K_per_cm3": 5.8e+20, "valence_top_at": "zone-boundary point k = (0.5, 0.5, 0)", "distance_to_the_next_valence_band_of_its_spin_eV": 0.0}, "structure": {"cell": {"a": 6.115, "b": 7.88, "c": 5.153}, "sites": [["Mn", "4a", 0, 0, 0], ["Se", "4c", 0.0258, 0.25, 0.4823], ["O", "4c", 0.077, 0.25, 0.8097], ["O", "8d", 0.1804, 0.0828, 0.3673]], "relaxed_in": "r²SCAN+U (U = 1.7 eV on Mn)", "starting_structure": "a calculated one from the Materials Project"}, "ground_state": {"method": "r²SCAN+U", "program": "dft", "energy_above_hull_meV_per_atom": 10, "magnetic_order": "antiferromagnetic"}, "notes_on_the_results": {"notes": ["Two bands of one spin meet at the valence top, to within 5 meV.", "The remaining notes are on the crystal's structure and ground state.", "The crystal lies 10 meV per atom above another structure of this formula, a measured one (COD 7008301) in space group P2_1/c."], "on_the_method": {"known_error": "We have no test on magnets or on bands as narrow as its holes', whose masses depend strongly on the functional and the U, and whose real carriers often hop as small polarons."}}, "run_times": {"this_property": ["r²SCAN+U single point with band energies, 6 runs (20 atoms, 160 k-points, spin-polarised): from 17 s (bands at 1 k-point) to 66 s (bands at 320 k-points) on 16 vCPUs (AMD EPYC), summing to 4.4 min.", "BoltzTraP2, band interpolation and Boltzmann transport (20 atoms, 16 bands, 587 irreducible k-points): 11 s on 4 vCPUs (AMD EPYC).", "Together these used 71 vCPU-minutes."]}}